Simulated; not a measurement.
{"material": "amorphous Mg₀.₈Sc₀.₂O₁.₁ on Si", "family": "amorphous insulators on silicon, germanium and other cubic channels", "design": {"channel": "Si", "host": "Mg", "guest": "Sc", "share": 0.2, "nitrogen": 0}, "what": "one periodic stack of amorphous Mg₀.₈Sc₀.₂O₁.₁ and Si(001), with two interfaces", "formula": "Mg56Sc14O93Si88", "method": "A stack is periodic, with two abrupt interfaces on Si(001), and has no native oxide, interlayer, hydrogen or fixed charge. The insulator has just enough extra anions to take the electrons of the faces' cut bonds. The insulator was melted and quenched between the faces by the learned potential PET-MAD, with every mass set to 25 u, under restraints that keep the channel whole, its back bonds free of anions, the anions apart and the film unpolarised. Then r²SCAN relaxed it for up to about eight steps at one k-point, with the channel's inner planes held, and lined up the two sides by the potentials at their atoms. The insulator's edges are medians over 6 cells of the glass alone, which PET-MAD quenched and r²SCAN relaxed. They are from PBE0 with 1/ε∞ of exact exchange, in one snapshot of PET-MAD's zero-point and 300 K vibrations. The channel's edges are HSE06's at r²SCAN's lattice, with the valence edge raised as spin–orbit coupling raises r²SCAN's. The code is our DFT code, but for the channel's lattice and spin–orbit shift and the glass's ε∞, which are VASP's.", "check_against_measurements": {"summary": "This method failed its check, against internal photoemission from one group on 12 channels and photoemission from seven groups on silicon. Between channels, a change in the insulator's conduction edge over the channel's valence edge was 0.68 eV off (root mean square), where 0.5 was allowed and predicting no change gives 0.70. A change of insulator was 0.69 eV off for electrons, against 0.64, and 0.87 for holes, against 0.92. Without silica, both were about twice as far off as predicting no change. Against internal photoemission, the conduction edges of insulators other than silica lay 0.5 eV too low on silicon, on average, and 0.5 eV too high on germanium. Barriers for holes were 0.7 eV too high on average, and Al₂O₃'s and HfO₂'s on silicon 0.9 to 2.3 eV too high. Nine of the alloy channels weren't compared, SiGe among them. The channel's gap, which the barrier for electrons subtracts, is unchecked, as are the density, the permittivity and the bonds.", "properties": {}}, "caveats": ["The potential feels no long-range field, and it sets where the ions near the interface end up, and so the interface's dipole. Melting eight pairs again in r²SCAN moved their mean barriers by up to 0.7 eV, and the standard errors leave that out.", "A stack has a gap if r²SCAN gives it over 0.3 eV at its one k-point. The others are averaged in, and the mean is unsound if they are the majority.", "By our own rule, a cell is partly crystallised if its cations' strongest Bragg peak is over half a perfect crystal's. Glassy ones have 0.15 to 0.4 of it, and some lie between.", "The hybrid's gaps of these glasses can miss those of real films by about 2 eV either way. Silica's is 9.9 eV against a measured 8.9 (Afanas'ev and Stesmans, 2000)."], "against_photoemission": "This very pair wasn't compared. In the check's MgO on Si, the insulator's conduction edge over the channel's valence edge is 0.80 eV below one group's measured value, and the barrier for holes is 0.31 eV above what follows from that group's gap of the insulator. This design may miss by another amount.", "this_stack": {"electron_barrier_ev": 1.509, "hole_barrier_ev": 3.203, "r2scan_gap_at_one_k_point_ev": 1.213}, "mean_of_all_stacks": {"electron_barrier_ev": 1.585, "hole_barrier_ev": 3.127, "percent_with_a_gap": 90.0}, "partly_crystallised": false, "strongest_bragg_peak_of_the_cations": 0.248, "mean_atom_of_the_channel_faces": {"bonds_to_insulator_anions": 2.0, "bonds_to_insulator_cations": 0.312, "bonds_along_the_face": 0.0, "share_with_under_four_bonds": 0.0}, "largest_force_left_ev_angstrom": 0.036, "quench_ps": 13.8, "structure_from_learned_potential": {"lattice_angstrom": [[10.88, 0.0, 0.0], [0.0, 10.88, 0.0], [0.0, 0.0, 32.598]], "sites_fractional": [["Si", 0.9792, 0.9887, 0.4218], ["Si", 0.2775, 0.2787, 0.4117], ["Si", 0.0285, 0.5274, 0.4192], ["Si", 0.2383, 0.7379, 0.4224], ["Si", 0.5299, 0.035, 0.416], ["Si", 0.7414, 0.2373, 0.4149], ["Si", 0.5006, 0.4878, 0.4061], ["Si", 0.7649, 0.7761, 0.4219], ["Si", 0.124, 0.3816, 0.3752], ["Si", 0.3805, 0.1278, 0.3739], ["Si", 0.1258, 0.8793, 0.3805], ["Si", 0.3791, 0.6385, 0.3757], ["Si", 0.6375, 0.371, 0.3698], ["Si", 0.8795, 0.123, 0.3756], ["Si", 0.6301, 0.8819, 0.377], ["Si", 0.8769, 0.632, 0.3799], ["Si", 0.0019, 0.2515, 0.3344], ["Si", 0.2493, 0.9996, 0.3355], ["Si", 0.0025, 0.7541, 0.3359], ["Si", 0.2536, 0.5063, 0.3339], ["Si", 0.5023, 0.2509, 0.3313], ["Si", 0.7529, 0.0023, 0.3334], ["Si", 0.5053, 0.7575, 0.3343], ["Si", 0.7591, 0.5079, 0.3339], ["Si", 0.125, 0.125, 0.292], ["Si", 0.375, 0.375, 0.292], ["Si", 0.125, 0.625, 0.292], ["Si", 0.375, 0.875, 0.292], ["Si", 0.625, 0.125, 0.292], ["Si", 0.875, 0.375, 0.292], ["Si", 0.625, 0.625, 0.292], ["Si", 0.875, 0.875, 0.292], ["Si", 0.0, 0.0, 0.2503], ["Si", 0.25, 0.25, 0.2503], ["Si", 0.0, 0.5, 0.2503], ["Si", 0.25, 0.75, 0.2503], ["Si", 0.5, 0.0, 0.2503], ["Si", 0.75, 0.25, 0.2503], ["Si", 0.5, 0.5, 0.2503], ["Si", 0.75, 0.75, 0.2503], ["Si", 0.125, 0.375, 0.2086], ["Si", 0.375, 0.125, 0.2086], ["Si", 0.125, 0.875, 0.2086], ["Si", 0.375, 0.625, 0.2086], ["Si", 0.625, 0.375, 0.2086], ["Si", 0.875, 0.125, 0.2086], ["Si", 0.625, 0.875, 0.2086], ["Si", 0.875, 0.625, 0.2086], ["Si", 0.0, 0.25, 0.1669], ["Si", 0.25, 0.0, 0.1669], ["Si", 0.0, 0.75, 0.1669], ["Si", 0.25, 0.5, 0.1669], ["Si", 0.5, 0.25, 0.1669], ["Si", 0.75, 0.0, 0.1669], ["Si", 0.5, 0.75, 0.1669], ["Si", 0.75, 0.5, 0.1669], ["Si", 0.125, 0.125, 0.1252], ["Si", 0.375, 0.375, 0.1252], ["Si", 0.125, 0.625, 0.1252], ["Si", 0.375, 0.875, 0.1252], ["Si", 0.625, 0.125, 0.1252], ["Si", 0.875, 0.375, 0.1252], ["Si", 0.625, 0.625, 0.1252], ["Si", 0.875, 0.875, 0.1252], ["Si", 0.0023, 0.9999, 0.0845], ["Si", 0.2453, 0.2552, 0.085], ["Si", 0.9971, 0.5035, 0.0806], ["Si", 0.2521, 0.7501, 0.0806], ["Si", 0.4978, 0.0011, 0.0825], ["Si", 0.7452, 0.2556, 0.0818], ["Si", 0.4978, 0.5027, 0.0804], ["Si", 0.7519, 0.7479, 0.0829], ["Si", 0.126, 0.376, 0.0404], ["Si", 0.3671, 0.1324, 0.0437], ["Si", 0.1308, 0.8853, 0.0403], ["Si", 0.3741, 0.6275, 0.035], ["Si", 0.622, 0.3785, 0.0361], ["Si", 0.8761, 0.1259, 0.0446], ["Si", 0.625, 0.8719, 0.042], ["Si", 0.8757, 0.6316, 0.0362], ["Si", 0.0117, 0.232, 0.0019], ["Si", 0.2318, 0.035, 0.9975], ["Si", 0.9881, 0.7876, 0.998], ["Si", 0.264, 0.4759, 0.9949], ["Si", 0.4677, 0.2653, 0.9984], ["Si", 0.7689, 0.9862, 0.004], ["Si", 0.521, 0.7424, 0.9938], ["Si", 0.7256, 0.5294, 0.9936], ["O", 0.2566, 0.258, 0.4607], ["O", 0.5566, 0.1036, 0.7942], ["O", 0.0042, 0.0238, 0.5799], ["Sc", 0.1182, 0.5913, 0.6965], ["Sc", 0.3547, 0.7109, 0.7558], ["O", 0.1363, 0.6288, 0.4272], ["Mg", 0.8798, 0.6471, 0.7652], ["Mg", 0.3932, 0.3825, 0.4762], ["Sc", 0.5442, 0.6408, 0.4988], ["O", 0.9834, 0.8787, 0.7387], ["O", 0.9089, 0.0147, 0.6691], ["Mg", 0.2945, 0.7612, 0.6589], ["O", 0.2385, 0.4451, 0.8511], ["Sc", 0.4049, 0.5478, 0.8516], ["O", 0.4414, 0.5749, 0.7222], ["O", 0.1113, 0.1243, 0.9829], ["O", 0.5264, 0.7945, 0.7636], ["Mg", 0.8811, 0.314, 0.7462], ["Mg", 0.393, 0.9842, 0.6656], ["O", 0.8635, 0.2258, 0.6005], ["O", 0.9189, 0.3477, 0.687], ["Mg", 0.1644, 0.9173, 0.7255], ["O", 0.9803, 0.7677, 0.6288], ["O", 0.6381, 0.2477, 0.6554], ["O", 0.225, 0.0025, 0.5219], ["Sc", 0.6736, 0.6225, 0.9042], ["O", 0.5563, 0.6992, 0.8595], ["Mg", 0.1301, 0.418, 0.8997], ["O", 0.3733, 0.3759, 0.9837], ["O", 0.2146, 0.9311, 0.6652], ["Mg", 0.5231, 0.2987, 0.9083], ["O", 0.2102, 0.6068, 0.641], ["O", 0.3109, 0.3558, 0.5799], ["O", 0.6662, 0.002, 0.6087], ["Sc", 0.6035, 0.6804, 0.7148], ["O", 0.4881, 0.0441, 0.7085], ["Mg", 0.297, 0.2362, 0.6248], ["O", 0.489, 0.8161, 0.9519], ["O", 0.6995, 0.6136, 0.7636], ["Mg", 0.6, 0.1734, 0.7101], ["Mg", 0.3278, 0.481, 0.6243], ["Mg", 0.0858, 0.9001, 0.5447], ["Mg", 0.2016, 0.42, 0.5382], ["O", 0.5208, 0.3221, 0.7325], ["O", 0.4247, 0.2186, 0.8643], ["O", 0.969, 0.3115, 0.8751], ["Sc", 0.7696, 0.3698, 0.5795], ["Mg", 0.6777, 0.4046, 0.4923], ["O", 0.2247, 0.8105, 0.573], ["Mg", 0.1622, 0.6454, 0.8402], ["Mg", 0.5642, 0.1453, 0.6092], ["Mg", 0.1505, 0.1911, 0.7711], ["O", 0.7892, 0.5219, 0.8618], ["O", 0.8736, 0.8814, 0.4385], ["Mg", 0.1157, 0.6852, 0.5969], ["Mg", 0.0326, 0.2089, 0.5796], ["O", 0.3889, 0.0884, 0.6173], ["O", 0.4632, 0.8137, 0.6585], ["Sc", 0.217, 0.9375, 0.828], ["O", 0.0473, 0.7769, 0.9523], ["Mg", 0.9655, 0.5803, 0.5179], ["O", 0.703, 0.0437, 0.9646], ["O", 0.4618, 0.775, 0.5262], ["O", 0.8436, 0.4275, 0.5276], ["Sc", 0.9049, 0.814, 0.6838], ["O", 0.7287, 0.7845, 0.6836], ["O", 0.1217, 0.2009, 0.6331], ["Mg", 0.5007, 0.0623, 0.85], ["O", 0.29, 0.3007, 0.7803], ["Mg", 0.9135, 0.8812, 0.9222], ["O", 0.811, 0.747, 0.9011], ["O", 0.9325, 0.7617, 0.535], ["O", 0.7082, 0.74, 0.4673], ["Mg", 0.4636, 0.2685, 0.7904], ["Mg", 0.3251, 0.9796, 0.5729], ["O", 0.1234, 0.5789, 0.5474], ["Mg", 0.7326, 0.1486, 0.7867], ["O", 0.2816, 0.7757, 0.4681], ["O", 0.8753, 0.889, 0.9848], ["Sc", 0.9142, 0.6726, 0.8567], ["O", 0.5903, 0.9939, 0.8935], ["O", 0.0035, 0.5649, 0.8026], ["O", 0.0948, 0.1221, 0.7201], ["O", 0.0532, 0.5891, 0.8862], ["O", 0.4925, 0.192, 0.9552], ["O", 0.3597, 0.5169, 0.5133], ["O", 0.623, 0.637, 0.9775], ["O", 0.215, 0.7335, 0.715], ["O", 0.7905, 0.3001, 0.4569], ["Mg", 0.4395, 0.8139, 0.8903], ["O", 0.1631, 0.4351, 0.7221], ["Mg", 0.6298, 0.8576, 0.6409], ["Mg", 0.1577, 0.1409, 0.4931], ["Mg", 0.9421, 0.3287, 0.49], ["O", 0.9188, 0.0493, 0.8972], ["Sc", 0.5832, 0.1232, 0.5088], ["Mg", 0.6262, 0.5974, 0.5937], ["O", 0.7323, 0.9966, 0.5252], ["O", 0.1928, 0.2359, 0.9033], ["O", 0.6383, 0.1348, 0.4303], ["O", 0.9377, 0.6279, 0.7053], ["O", 0.8262, 0.7657, 0.8095], ["O", 0.3514, 0.3542, 0.6672], ["Mg", 0.1668, 0.6698, 0.9243], ["Mg", 0.8421, 0.3585, 0.9165], ["O", 0.1982, 0.5145, 0.9526], ["O", 0.7778, 0.167, 0.7271], ["O", 0.7672, 0.4888, 0.9481], ["O", 0.3519, 0.9648, 0.8675], ["Mg", 0.3462, 0.3997, 0.727], ["O", 0.0263, 0.0614, 0.4614], ["Mg", 0.9421, 0.893, 0.7997], ["O", 0.476, 0.0212, 0.5417], ["O", 0.5279, 0.2946, 0.4968], ["Mg", 0.0347, 0.1738, 0.9194], ["O", 0.3858, 0.389, 0.4164], ["O", 0.7605, 0.3417, 0.7934], ["Mg", 0.5999, 0.8978, 0.5578], ["O", 0.6148, 0.5228, 0.5374], ["O", 0.9492, 0.2808, 0.9597], ["Mg", 0.8151, 0.0537, 0.5794], ["O", 0.8869, 0.0633, 0.7962], ["O", 0.0189, 0.3081, 0.7873], ["Mg", 0.6196, 0.4551, 0.7575], ["Mg", 0.8359, 0.5082, 0.6708], ["Mg", 0.3193, 0.1133, 0.9084], ["O", 0.2926, 0.9137, 0.7713], ["O", 0.5194, 0.4369, 0.8097], ["Mg", 0.7384, 0.0891, 0.906], ["Mg", 0.8194, 0.8593, 0.4999], ["Mg", 0.4716, 0.9685, 0.76], ["O", 0.6703, 0.509, 0.693], ["O", 0.9909, 0.4858, 0.4649], ["Sc", 0.5423, 0.3995, 0.6695], ["Sc", 0.0686, 0.0209, 0.6405], ["O", 0.6229, 0.2597, 0.566], ["O", 0.7979, 0.5361, 0.6104], ["Mg", 0.8206, 0.2009, 0.6628], ["O", 0.5419, 0.4723, 0.8916], ["O", 0.0809, 0.2772, 0.5261], ["Mg", 0.0924, 0.2849, 0.6881], ["O", 0.1525, 0.1083, 0.8248], ["O", 0.5055, 0.4874, 0.6148], ["O", 0.3137, 0.0078, 0.9572], ["Mg", 0.8492, 0.7171, 0.5907], ["O", 0.074, 0.8177, 0.8358], ["Mg", 0.4844, 0.3917, 0.5571], ["Mg", 0.6474, 0.7322, 0.8068], ["Mg", 0.9788, 0.158, 0.8377], ["Mg", 0.3722, 0.9157, 0.4963], ["Mg", 0.9261, 0.4147, 0.8268], ["Mg", 0.257, 0.2654, 0.8461], ["Mg", 0.1594, 0.4483, 0.7875], ["Mg", 0.2819, 0.6823, 0.527], ["O", 0.5601, 0.5139, 0.4514], ["Sc", 0.6617, 0.3978, 0.8462], ["O", 0.2875, 0.6091, 0.7981], ["O", 0.3021, 0.6892, 0.8822], ["O", 0.4819, 0.0023, 0.461], ["O", 0.677, 0.7636, 0.5887], ["Mg", 0.925, 0.053, 0.7312], ["O", 0.6993, 0.2642, 0.8897], ["Mg", 0.5282, 0.001, 0.95]]}, "structure_after_r2scan": {"lattice_angstrom": [[10.88, 0.0, 0.0], [0.0, 10.88, 0.0], [0.0, 0.0, 32.598]], "sites_fractional": [["Si", 0.9778, 0.9856, 0.4223], ["Si", 0.2716, 0.2724, 0.4133], ["Si", 0.0242, 0.5216, 0.4193], ["Si", 0.2334, 0.7305, 0.4229], ["Si", 0.5243, 0.0281, 0.4177], ["Si", 0.7354, 0.2304, 0.4156], ["Si", 0.4948, 0.4815, 0.4078], ["Si", 0.7657, 0.7731, 0.4227], ["Si", 0.1214, 0.3771, 0.3758], ["Si", 0.377, 0.1235, 0.3753], ["Si", 0.1244, 0.8754, 0.3812], ["Si", 0.3763, 0.6338, 0.3766], ["Si", 0.634, 0.3684, 0.3711], ["Si", 0.8766, 0.1198, 0.3763], ["Si", 0.6274, 0.8777, 0.3783], ["Si", 0.8751, 0.6291, 0.3801], ["Si", 0.999, 0.2486, 0.3344], ["Si", 0.2474, 0.997, 0.3356], ["Si", 0.0011, 0.752, 0.3359], ["Si", 0.2513, 0.5027, 0.3343], ["Si", 0.4993, 0.2479, 0.3321], ["Si", 0.7497, 0.9995, 0.3338], ["Si", 0.5028, 0.7543, 0.3346], ["Si", 0.7562, 0.5049, 0.3342], ["Si", 0.125, 0.125, 0.292], ["Si", 0.375, 0.375, 0.292], ["Si", 0.125, 0.625, 0.292], ["Si", 0.375, 0.875, 0.292], ["Si", 0.625, 0.125, 0.292], ["Si", 0.875, 0.375, 0.292], ["Si", 0.625, 0.625, 0.292], ["Si", 0.875, 0.875, 0.292], ["Si", 0.0, 0.0, 0.2503], ["Si", 0.25, 0.25, 0.2503], ["Si", 0.0, 0.5, 0.2503], ["Si", 0.25, 0.75, 0.2503], ["Si", 0.5, 0.0, 0.2503], ["Si", 0.75, 0.25, 0.2503], ["Si", 0.5, 0.5, 0.2503], ["Si", 0.75, 0.75, 0.2503], ["Si", 0.125, 0.375, 0.2086], ["Si", 0.375, 0.125, 0.2086], ["Si", 0.125, 0.875, 0.2086], ["Si", 0.375, 0.625, 0.2086], ["Si", 0.625, 0.375, 0.2086], ["Si", 0.875, 0.125, 0.2086], ["Si", 0.625, 0.875, 0.2086], ["Si", 0.875, 0.625, 0.2086], ["Si", 0.0, 0.25, 0.1669], ["Si", 0.25, 0.0, 0.1669], ["Si", 0.0, 0.75, 0.1669], ["Si", 0.25, 0.5, 0.1669], ["Si", 0.5, 0.25, 0.1669], ["Si", 0.75, 0.0, 0.1669], ["Si", 0.5, 0.75, 0.1669], ["Si", 0.75, 0.5, 0.1669], ["Si", 0.125, 0.125, 0.1252], ["Si", 0.375, 0.375, 0.1252], ["Si", 0.125, 0.625, 0.1252], ["Si", 0.375, 0.875, 0.1252], ["Si", 0.625, 0.125, 0.1252], ["Si", 0.875, 0.375, 0.1252], ["Si", 0.625, 0.625, 0.1252], ["Si", 0.875, 0.875, 0.1252], ["Si", 0.0029, 0.9986, 0.0844], ["Si", 0.2464, 0.2528, 0.0855], ["Si", 0.998, 0.5012, 0.0812], ["Si", 0.2527, 0.7481, 0.0812], ["Si", 0.4993, 0.9984, 0.083], ["Si", 0.7471, 0.2529, 0.0825], ["Si", 0.4984, 0.5005, 0.0811], ["Si", 0.7532, 0.7454, 0.083], ["Si", 0.1242, 0.371, 0.0413], ["Si", 0.3672, 0.127, 0.0448], ["Si", 0.1307, 0.8804, 0.0408], ["Si", 0.3719, 0.6221, 0.0359], ["Si", 0.6215, 0.3729, 0.0377], ["Si", 0.8739, 0.1219, 0.0444], ["Si", 0.6233, 0.8672, 0.0422], ["Si", 0.8754, 0.6256, 0.0363], ["Si", 0.0121, 0.2264, 0.0025], ["Si", 0.2318, 0.0298, 0.9989], ["Si", 0.988, 0.7809, 0.9991], ["Si", 0.2642, 0.4669, 0.9965], ["Si", 0.4688, 0.2593, 0.0006], ["Si", 0.7682, 0.9787, 0.0044], ["Si", 0.519, 0.7333, 0.9954], ["Si", 0.7234, 0.5205, 0.9956], ["O", 0.2512, 0.2487, 0.4626], ["O", 0.5421, 0.0769, 0.7938], ["O", 0.9961, 0.0107, 0.5871], ["Sc", 0.1037, 0.5778, 0.6938], ["Sc", 0.3448, 0.6824, 0.7545], ["O", 0.13, 0.6233, 0.4304], ["Mg", 0.8731, 0.6208, 0.768], ["Mg", 0.3894, 0.3709, 0.4776], ["Sc", 0.5107, 0.6193, 0.5034], ["O", 0.9727, 0.8566, 0.7399], ["O", 0.8899, 0.9891, 0.6713], ["Mg", 0.2607, 0.7593, 0.6436], ["O", 0.2324, 0.4252, 0.8537], ["Sc", 0.395, 0.5243, 0.853], ["O", 0.4367, 0.5499, 0.722], ["O", 0.111, 0.1181, 0.9844], ["O", 0.5178, 0.7626, 0.7657], ["Mg", 0.8692, 0.2892, 0.7469], ["Mg", 0.3703, 0.9762, 0.6656], ["O", 0.8524, 0.2109, 0.6034], ["O", 0.9031, 0.33, 0.6886], ["Mg", 0.1528, 0.877, 0.7264], ["O", 0.9623, 0.7279, 0.6329], ["O", 0.6203, 0.2235, 0.6578], ["O", 0.221, 0.9831, 0.5277], ["Sc", 0.6652, 0.6033, 0.907], ["O", 0.5489, 0.6779, 0.8622], ["Mg", 0.1247, 0.3984, 0.9024], ["O", 0.3742, 0.3685, 0.9852], ["O", 0.1935, 0.921, 0.6683], ["Mg", 0.5133, 0.2762, 0.9084], ["O", 0.1919, 0.5835, 0.6385], ["O", 0.3053, 0.3481, 0.5793], ["O", 0.659, 0.9856, 0.6118], ["Sc", 0.6041, 0.6436, 0.7208], ["O", 0.4881, 0.9974, 0.7069], ["Mg", 0.2834, 0.2285, 0.6237], ["O", 0.4831, 0.8028, 0.953], ["O", 0.6935, 0.579, 0.7698], ["Mg", 0.5829, 0.1428, 0.7114], ["Mg", 0.3217, 0.4681, 0.6254], ["Mg", 0.0812, 0.8915, 0.5529], ["Mg", 0.1912, 0.4044, 0.5379], ["O", 0.5041, 0.2926, 0.7347], ["O", 0.4125, 0.1958, 0.8638], ["O", 0.959, 0.2876, 0.8757], ["Sc", 0.7611, 0.3536, 0.5805], ["Mg", 0.6708, 0.398, 0.4928], ["O", 0.2047, 0.7852, 0.5806], ["Mg", 0.1529, 0.6186, 0.8412], ["Mg", 0.5512, 0.1247, 0.61], ["Mg", 0.1335, 0.1682, 0.7706], ["O", 0.7827, 0.4988, 0.8648], ["O", 0.8738, 0.8784, 0.4396], ["Mg", 0.0879, 0.6539, 0.5951], ["Mg", 0.0208, 0.194, 0.5817], ["O", 0.3743, 0.0832, 0.6189], ["O", 0.4219, 0.8312, 0.6333], ["Sc", 0.2068, 0.91, 0.8278], ["O", 0.0447, 0.7654, 0.953], ["Mg", 0.9511, 0.5672, 0.5166], ["O", 0.7024, 0.0303, 0.964], ["O", 0.4423, 0.7636, 0.5311], ["O", 0.8357, 0.4141, 0.5286], ["Sc", 0.8832, 0.7928, 0.6844], ["O", 0.703, 0.7592, 0.6848], ["O", 0.1096, 0.2021, 0.6347], ["Mg", 0.4887, 0.0392, 0.85], ["O", 0.2731, 0.2784, 0.7811], ["Mg", 0.9057, 0.8632, 0.9229], ["O", 0.8033, 0.7269, 0.9032], ["O", 0.9227, 0.7449, 0.5391], ["O", 0.7115, 0.7328, 0.4675], ["Mg", 0.4472, 0.2447, 0.7925], ["Mg", 0.337, 0.9411, 0.5801], ["O", 0.1105, 0.5612, 0.5447], ["Mg", 0.7186, 0.1255, 0.7877], ["O", 0.2788, 0.7681, 0.4686], ["O", 0.8761, 0.8821, 0.9859], ["Sc", 0.9062, 0.6493, 0.8591], ["O", 0.5793, 0.9824, 0.8947], ["O", 0.995, 0.5411, 0.8057], ["O", 0.0697, 0.1148, 0.7177], ["O", 0.0454, 0.5671, 0.8887], ["O", 0.4979, 0.183, 0.9586], ["O", 0.3503, 0.5134, 0.5119], ["O", 0.6211, 0.6278, 0.9792], ["O", 0.2113, 0.7104, 0.7115], ["O", 0.7828, 0.2896, 0.4585], ["Mg", 0.4301, 0.7926, 0.8919], ["O", 0.1515, 0.4249, 0.7222], ["Mg", 0.6033, 0.8442, 0.6426], ["Mg", 0.1568, 0.1249, 0.4966], ["Mg", 0.9365, 0.3151, 0.4903], ["O", 0.9117, 0.0302, 0.8972], ["Sc", 0.5801, 0.111, 0.512], ["Mg", 0.6145, 0.5804, 0.5957], ["O", 0.7293, 0.9835, 0.5284], ["O", 0.1827, 0.2131, 0.9031], ["O", 0.6331, 0.1277, 0.431], ["O", 0.9228, 0.6098, 0.7085], ["O", 0.8173, 0.7414, 0.8115], ["O", 0.3399, 0.3391, 0.6682], ["Mg", 0.1597, 0.6527, 0.9251], ["Mg", 0.8344, 0.3471, 0.9166], ["O", 0.1973, 0.4998, 0.9537], ["O", 0.7623, 0.1446, 0.7285], ["O", 0.7603, 0.4743, 0.9501], ["O", 0.341, 0.9408, 0.8674], ["Mg", 0.3336, 0.3804, 0.7279], ["O", 0.0254, 0.0591, 0.4619], ["Mg", 0.9311, 0.8695, 0.8008], ["O", 0.4744, 0.009, 0.5452], ["O", 0.5218, 0.284, 0.4998], ["Mg", 0.0231, 0.1585, 0.92], ["O", 0.3797, 0.383, 0.4181], ["O", 0.7482, 0.3152, 0.7953], ["Mg", 0.5953, 0.8823, 0.5608], ["O", 0.6009, 0.5068, 0.5399], ["O", 0.9497, 0.2744, 0.96], ["Mg", 0.8081, 0.0355, 0.5838], ["O", 0.8727, 0.0394, 0.7976], ["O", 0.0071, 0.2876, 0.7874], ["Mg", 0.6147, 0.4184, 0.7598], ["Mg", 0.8242, 0.4885, 0.6728], ["Mg", 0.305, 0.0868, 0.9062], ["O", 0.2825, 0.8837, 0.7713], ["O", 0.5069, 0.4122, 0.8112], ["Mg", 0.7308, 0.073, 0.9055], ["Mg", 0.8157, 0.847, 0.5019], ["Mg", 0.4633, 0.9362, 0.7604], ["O", 0.6649, 0.4744, 0.6989], ["O", 0.9821, 0.4731, 0.4641], ["Sc", 0.53, 0.3769, 0.6722], ["Sc", 0.056, 0.0267, 0.6492], ["O", 0.6166, 0.2401, 0.5682], ["O", 0.7834, 0.5151, 0.6129], ["Mg", 0.8013, 0.1839, 0.6648], ["O", 0.5315, 0.4514, 0.8929], ["O", 0.0721, 0.2609, 0.5284], ["Mg", 0.0777, 0.2811, 0.6889], ["O", 0.1396, 0.0802, 0.8238], ["O", 0.4997, 0.4687, 0.6183], ["O", 0.3123, 0.9987, 0.9584], ["Mg", 0.8333, 0.6968, 0.5925], ["O", 0.0637, 0.7944, 0.8372], ["Mg", 0.4815, 0.3687, 0.5595], ["Mg", 0.6389, 0.7061, 0.81], ["Mg", 0.9667, 0.1298, 0.8398], ["Mg", 0.3674, 0.907, 0.4988], ["Mg", 0.916, 0.3892, 0.8278], ["Mg", 0.2429, 0.2459, 0.8459], ["Mg", 0.1448, 0.4285, 0.7861], ["Mg", 0.2617, 0.6735, 0.528], ["O", 0.5515, 0.5048, 0.4539], ["Sc", 0.6517, 0.3797, 0.8475], ["O", 0.2741, 0.5837, 0.7971], ["O", 0.293, 0.6699, 0.8822], ["O", 0.4769, 0.9955, 0.4632], ["O", 0.6648, 0.7461, 0.5916], ["Mg", 0.9088, 0.0296, 0.7322], ["O", 0.691, 0.2469, 0.89], ["Mg", 0.5228, 0.9903, 0.9518]]}, "definitions": "The barrier for holes is the channel's valence edge less the insulator's, and that for electrons is the insulator's conduction edge less the channel's. By our own rule, the glass's valence edge passes over one filled level for every 20 anions, which in oxides usually puts it 0.2 to 0.7 eV under the highest, and with nitrogen can put it further. Its conduction edge passes over up to as many empty levels that are spread over fewer than ten atoms.", "run_times": ["r²SCAN and HSE06 on the channel's crystal in our DFT code (8 atoms): 26 s on 16 vCPUs (Intel Xeon).", "melt, quench and vibrations of the glass with PET-MAD, 6 runs (126 atoms): 2,825 to 3,053 s each on 4 vCPUs (AMD EPYC).", "r²SCAN relaxation of the glass in our DFT code, 6 runs (126 atoms): 140 to 353 s each on 16 vCPUs (AMD EPYC, Intel Xeon).", "levels of the glass in our DFT code, once with HSE06 and twice with dielectric-dependent PBE0, 6 runs (126 atoms): 405 to 973 s each on 16 vCPUs (AMD EPYC, Intel Xeon).", "melt and quench of the insulator on the channel with PET-MAD, 10 runs (251 atoms): 584 to 1,481 s each on 16 vCPUs (AMD EPYC, Intel Xeon).", "r²SCAN relaxation of the stack in our DFT code, 10 runs (251 atoms): 152 to 411 s each on 16 vCPUs (AMD EPYC, Intel Xeon)."]}